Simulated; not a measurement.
{"formula": "Ba2(C3O3N3)(OCN)", "space_group": "P-1", "property": "refractive index and optical absorption", "method": {"name": "r²SCAN by independent particles, moved to HSE06's gap, without excitons, local fields, phonons or spin–orbit coupling", "program": "dft", "known_error": "In our tests on 54 crystals with direct gaps over 1.2 eV, it missed the refractive index measured below the gap by 3% on average, while Abbe numbers were about a quarter too high, and absorption near the edge was often only half the measured."}, "notes": ["Local fields, which are strong in a molecule or a molecular ion, would lower the index most along its bonds, and can halve the birefringence, though they hardly changed a carbonate's.", "Coordinates of k are in the reciprocal axes of the conventional cell.", "The remaining notes are on the crystal's structure and ground state.", "A real form can lie above another if it is made at high pressure or temperature. DFT can also misrank two forms, as r²SCAN puts rutile above anatase, and hcp Co above bcc.", "The gap in r²SCAN is typically 20 to 30% too narrow, by our tests."], "values": {"refractive_index_at_long_wavelengths": 1.79, "electronic_permittivity": 3.21, "refractive_index_at_589_nm": 1.82, "refractive_index_at_589_nm_by_polarisation": {"at 19° from c": 1.61, "at 52° from a": 1.85, "at 31° from b": 1.98}, "birefringence_at_long_wavelengths": 0.353, "birefringence_at_589_nm": 0.379, "abbe_number": 38, "onset_of_direct_absorption_at_1_per_μm_eV": 5.86, "onset_above_band_gap_eV": 0.12, "onset_of_direct_absorption_at_10_per_μm_eV": 6.05, "direct_absorption_at_589_nm_per_μm": 0, "efficiency_of_an_ideal_solar_cell_0.5_μm_thick_by_direct_absorption_percent": 0.0}, "structure": {"cell": {"a": 6.937, "b": 7.123, "c": 9.141, "alpha": 83.25, "beta": 76.47, "gamma": 61.22}, "sites": [["Ba", "2i", 0.1203, 0.1906, 0.1268], ["Ba", "2i", 0.2399, 0.2156, 0.6227], ["C", "2i", 0.2063, 0.756, 0.5086], ["C", "2i", 0.2271, 0.6935, 0.1537], ["C", "2i", 0.4019, 0.4278, 0.8505], ["C", "2i", 0.4416, 0.3498, 0.2349], ["O", "2i", 0.0345, 0.8471, 0.1361], ["O", "2i", 0.1012, 0.6571, 0.5556], ["O", "2i", 0.2299, 0.3941, 0.8734], ["O", "2i", 0.4526, 0.17, 0.285], ["N", "2i", 0.2366, 0.5074, 0.2138], ["N", "2i", 0.3023, 0.8568, 0.4616], ["N", "2i", 0.3743, 0.6213, 0.7944], ["N", "2i", 0.4055, 0.7314, 0.1167]], "relaxed_in": "r²SCAN", "starting_structure": "a measured one from the Crystallography Open Database"}, "ground_state": {"method": "r²SCAN", "program": "dft", "energy_above_hull_meV_per_atom": 28, "magnetic_order": "none"}, "notes_on_the_results": {"notes": ["Every transition is moved up by 0.90 eV, which makes the least direct gap 5.77 eV, as in HSE06. The band gap in HSE06 is 5.74 eV, and without phonons nothing is absorbed between the two.", "The transition across r²SCAN's least direct gap, at a point near k = (0.19, 0.08, 0.1), is weak: its Kane energy 2|p|²/m is 0.09 eV, as a mean over polarisations. The first transition at that point whose mean Kane energy is 1 eV or more lies 0.48 eV higher.", "Some polarisation reaches 1 per μm at 5.80 eV, and at 6.09 eV all of them do, a spread of 0.29 eV. The first polarisation lies at 38° from b and the last at 24° from c, 85° apart.", "Up to 13 eV, the mean ε₂, smoothed, has peaks of 4.9 at 6.6 eV, 3.6 at 8.7 eV and 2.3 at 10.3 eV.", "The onsets share the error of HSE06's gap. In our tests on crystals other than halides to which it gave 4 to 6 eV, HSE06 missed 14 measured band gaps by 0.4 eV on average, nearly always too narrow, and 28 edges of absorption by as much, either way.", "The remaining notes are on the crystal's structure and ground state.", "The crystal lies 28 meV per atom above another structure of this formula, one from the Materials Project in space group R-3c."]}, "run_times": {"this_property": ["HSE06 single point with band energies (28 atoms, 18 k-points, bands at 4 k-points): 21 s on 16 vCPUs (AMD EPYC).", "r²SCAN single point with independent-particle optics, 2 runs (28 atoms, 48 k-points): 12 s (1 k-point for the optics, 73 empty bands) and 4.2 min (103 empty bands) on 16 vCPUs (AMD EPYC).", "Together these used 76 vCPU-minutes."]}}